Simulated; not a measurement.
{"formula": "Y3Mg3RhCuAg", "space_group": "P-6", "property": "relaxed structure and formation energy", "method": {"name": "r²SCAN", "program": "dft", "known_error": "On alloys and other crystals with few anions or none in our tests, it missed measured formation enthalpies by 0.05 eV per atom and volumes by 1.5% on average. Its competing phases and elements may have used any of our builds. Put on one zero, their energies agreed within 0.13 meV per atom in nine of ten, but about one magnetic run in fifty ended in another state."}, "notes": ["A learned potential took the relaxation's first steps, and DFT finished it. No distortion of lower symmetry was looked for, except any that an order of spins or orbitals brings, so the crystal may be unstable against one.", "The hull is built from a list of measured and predicted phases of these elements, in the same method. Most of those were relaxed by a learned potential and then loosely by DFT, which in a few left the potential's cell as it was.", "In our tests the cohesive energies of 22 transition metals missed by 0.4 eV per atom on average, and a compound carries its elements' errors in proportion.", "The states at the Fermi level are averaged over about 0.1 eV.", "Our list of phases has no other structure of this formula, so none was compared."], "structure": {"cell": {"a": 7.594, "c": 3.941}, "sites": [["Y", "3j", 0.3084, 0.066, 0], ["Mg", "3k", 0.091, 0.6648, 0.5], ["Rh", "1b", 0, 0, 0.5], ["Cu", "1c", "1/3", "2/3", 0], ["Ag", "1f", "2/3", "1/3", 0.5]], "relaxed_in": "r²SCAN", "before_relaxation": {"source": "a calculated one from the Open Quantum Materials Database", "space_group": "P-6", "cell": {"a": 7.524, "c": 4.015}, "sites": [["Y", "3j", 0.3107, 0.0667, 0], ["Mg", "3k", 0.0917, 0.6694, 0.5], ["Rh", "1b", 0, 0, 0.5], ["Cu", "1c", "1/3", "2/3", 0], ["Ag", "1f", "2/3", "1/3", 0.5]]}}, "values": {"formation_energy_eV_per_atom": -0.4, "energy_above_hull_meV_per_atom": 0, "cohesive_energy_eV_per_atom": 3.7, "band_gap_eV": 0.0, "states_at_fermi_level_per_eV_per_atom": 0.88, "unenhanced_sommerfeld_coefficient_mJ_per_K2_per_mol_of_atoms": 2.08, "density_g_per_cm3": 5.18, "volume_Å3_per_atom": 21.87, "magnetic_order": "none", "dimensions_of_bonding": 3, "is_polar": false, "nearest_neighbours_Å": {"Mg–Cu": 2.69, "Y–Rh": 2.91, "Mg–Ag": 2.93}, "neighbours": {"Y": "2 Rh at 2.91 Å, 1 Cu at 3.13 Å, 2 Ag at 3.14 Å, 6 Mg (2 at 3.29, 2 at 3.30 and 2 at 3.43 Å) and 2 Y at 3.70 Å", "Mg": "2 Cu at 2.69 Å, 1 Ag at 2.93 Å, 1 Rh at 2.95 Å, 2 Mg at 3.18 Å and 6 Y (2 at 3.29, 2 at 3.30 and 2 at 3.43 Å)", "Rh": "6 Y at 2.91 Å and 3 Mg at 2.95 Å", "Cu": "6 Mg at 2.69 Å and 3 Y at 3.13 Å", "Ag": "3 Mg at 2.93 Å and 6 Y at 3.14 Å"}, "shortest_distances_of_other_pairs_Å": {"Rh–Rh": 3.94, "Cu–Cu": 3.94, "Ag–Ag": 3.94}, "lowest_mixture_of_other_formulas": [{"formula": "YMgAg", "space_group": "P-62m", "share_of_atoms": 0.333, "formation_energy_eV_per_atom": -0.284, "structure_is_from": "the Materials Project"}, {"formula": "YMgRh", "space_group": "Pnma", "share_of_atoms": 0.333, "formation_energy_eV_per_atom": -0.664, "structure_is_by_analogy": true}, {"formula": "Y2MgCu2", "space_group": "P4/mbm", "share_of_atoms": 0.212, "formation_energy_eV_per_atom": -0.232, "structure_is_from": "the Materials Project"}, {"formula": "Y5Mg13Cu5", "space_group": "Cmcm", "share_of_atoms": 0.122, "formation_energy_eV_per_atom": -0.157, "structure_is_from": "the Materials Project"}], "energy_above_that_mixture_meV_per_atom": -15}, "notes_on_the_results": {"notes": ["The formation energy is relative to hcp Y (ferromagnetic in r²SCAN, unlike the real metal; the moments lower that metal by about 40 meV per Y atom), hcp Mg, fcc Rh, fcc Cu and fcc Ag.", "No lower state came from starting with parallel or opposed spins."]}, "run_times": {"relaxation_and_ground_state": ["The learned potential PET-MAD, first guess at the structure, which DFT may not use (9 atoms): 15 s on 4 vCPUs (AMD EPYC).", "r²SCAN single point, 9 runs (9 atoms): from 10 s (225 k-points, light settings) to 27 s (637 k-points) on 4 vCPUs (AMD EPYC), summing to 3.1 min.", "r²SCAN single point, 10 runs (spin-polarised, light settings): from 15 s (9 atoms, 225 k-points) to 46 s (18 atoms, 162 k-points) on 16 vCPUs (AMD EPYC), summing to 4.7 min.", "r²SCAN relaxation, 2 runs (9 atoms): 18 s (250 k-points, 8 steps) and 18 s (637 k-points, 5 steps) on 16 vCPUs (AMD EPYC).", "r²SCAN single point with band energies (9 atoms, 270 k-points, bands at 152 k-points): 13 s on 16 vCPUs (AMD EPYC).", "Together these used 1.7 vCPU-hours."]}}